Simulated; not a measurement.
{"formula": "Cd3GeBr8", "space_group": "R-3m", "property": "electric field gradients and quadrupole couplings", "method": {"name": "r²SCAN+rVV10", "program": "dft", "known_error": "In our tests on 74 crystals, 83 quadrupole couplings of various elements lay typically 10% from the measured ones, and within 25% four times in five, though small ones can be far off."}, "notes": ["The gradients are for atoms at rest. Vzz is the tensor's principal value of largest size. A coupling is the size of eQVzz/h, for the isotope's tabulated quadrupole moment Q (Stone, IAEA, INDC(NDS)-0833, 2021). A site's number counts its element's sites in the structure's order.", "The remaining notes are on the crystal's structure and ground state.", "The gap of a halide in r²SCAN+rVV10 is typically 25 to 35% too narrow, by our tests."], "values": {"sites": {"Cd": {"Vzz_1e21_V_per_m2": 0.71, "asymmetry": 0.46}, "Ge": {"Vzz_1e21_V_per_m2": 0.77, "asymmetry": 0.0, "isotope": "73Ge", "quadrupole_coupling_size_MHz": 3.66, "highest_NQR_line_MHz": 0.61}, "Br1": {"Vzz_1e21_V_per_m2": -4.46, "asymmetry": 0.0, "Vzz_axis": "along c", "isotope": "79Br", "quadrupole_coupling_size_MHz": 33.3, "highest_NQR_line_MHz": 16.6}, "Br2": {"Vzz_1e21_V_per_m2": -3.4, "asymmetry": 0.09, "Vzz_axis": "at 51° to its shortest bond (to Cd)", "isotope": "79Br", "quadrupole_coupling_size_MHz": 25.4, "highest_NQR_line_MHz": 12.7}}}, "structure": {"cell": {"a": 7.976, "c": 18.921}, "sites": [["Cd", "9d", 0.5, 0, 0.5], ["Ge", "3b", 0, 0, 0.5], ["Br", "6c", 0, 0, 0.2492], ["Br", "18h", 0.1651, 0.8349, 0.0831]], "relaxed_in": "r²SCAN+rVV10", "starting_structure": "a calculated one from the Alexandria database"}, "ground_state": {"method": "r²SCAN+rVV10", "program": "dft", "energy_above_hull_meV_per_atom": 8, "magnetic_order": "none"}, "notes_on_the_results": {"notes": ["By Löwdin's projections, Br1's p orbital along the axis of Vzz holds 1.89 electrons, and the two across it 1.86 each on average; Br2's p orbital along the axis of Vzz holds 1.86 electrons, and the two across it 1.81 each on average. These counts move charge from anions to cations, so they compare only between sites with like neighbours, and to about 0.03 electron. In our tests an imbalance of under 0.2 electron followed the gradient poorly.", "The remaining notes are on the crystal's structure and ground state.", "The crystal's relaxation began in space group C2/m with 12 atoms in the primitive cell, and ended within 0.03 Å of the higher symmetry of space group R-3m."]}, "run_times": {"this_property": ["r²SCAN+rVV10 single point with electric field gradients (12 atoms, 5×5×5 k-mesh): 14 s on 16 vCPUs (Intel Xeon).", "r²SCAN+rVV10 single point (12 atoms, 5×5×5 k-mesh): 12 s on 16 vCPUs (Intel Xeon).", "Together these used 6.9 vCPU-minutes."]}}